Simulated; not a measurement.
{"formula": "RbLuO2", "space_group": "R-3m", "property": "refractive index and optical absorption", "method": {"name": "r²SCAN by independent particles, moved to HSE06's gap, without excitons, local fields, phonons or spin–orbit coupling", "program": "dft", "known_error": "In our tests on 54 crystals with direct gaps over 1.2 eV, it missed the refractive index measured below the gap by 3% on average, while Abbe numbers were about a quarter too high, and absorption near the edge was often only half the measured."}, "notes": ["r²SCAN puts lutetium's filled 4f level too high, so it may form the valence top here or mix into it, where a real crystal's doesn't.", "The remaining notes are on the crystal's structure and ground state.", "The gap in r²SCAN is typically 20 to 30% too narrow, by our tests."], "structure": {"cell": {"a": 3.4, "c": 19.464}, "sites": [["Rb", "3a", 0, 0, 0], ["Lu", "3b", 0, 0, 0.5], ["O", "6c", 0, 0, 0.2246]], "relaxed_in": "r²SCAN", "starting_structure": "a measured one from the Crystallography Open Database"}, "values": {"refractive_index_at_long_wavelengths": 1.86, "electronic_permittivity": 3.45, "refractive_index_at_589_nm": 1.89, "refractive_index_at_589_nm_by_polarisation": {"across c": 1.91, "along c": 1.85}, "birefringence_at_long_wavelengths": 0.055, "birefringence_at_589_nm": 0.059, "abbe_number": 43, "onset_of_direct_absorption_at_1_per_μm_eV": 5.19, "onset_above_band_gap_eV": 0.17, "onset_of_direct_absorption_at_10_per_μm_eV": 5.45, "direct_absorption_at_589_nm_per_μm": 0, "efficiency_of_an_ideal_solar_cell_0.5_μm_thick_by_direct_absorption_percent": 0.0}, "ground_state": {"method": "r²SCAN", "program": "dft", "energy_above_hull_meV_per_atom": 0, "magnetic_order": "none"}, "notes_on_the_results": {"notes": ["Every transition is moved up by 1.07 eV, which makes the least direct gap 5.16 eV, as in HSE06. The band gap in HSE06 is 5.02 eV, and without phonons nothing is absorbed between the two.", "The transition across r²SCAN's least direct gap, at Γ, is allowed: its Kane energy 2|p|²/m is 2.42 eV, as a mean over polarisations (3.6 across c and 0.00 along c). That is summed over the 2 transitions within about 0.03 eV of the lowest. Another strong transition lies only 0.09 eV higher, and isn't counted.", "The polarisations' onsets lie close together: their spread, from where one reaches 1 per μm to where all do, is 0.01 eV.", "Up to 12 eV, the mean ε₂, smoothed, has 5 peaks, of which the lowest in energy and the most prominent are 2.5 at 7.2 eV, 3.1 at 8.1 eV, 3.9 at 9.7 eV and 3.8 at 10.9 eV.", "The onsets share the error of HSE06's gap. In our tests on crystals other than halides to which it gave 4 to 6 eV, HSE06 missed 14 measured band gaps by 0.4 eV on average, nearly always too narrow, and 28 edges of absorption by as much, either way."]}, "run_times": {"this_property": ["HSE06 single point with band energies (4 atoms, 100 k-points, bands at 2 k-points): 6 s on 16 vCPUs (AMD EPYC).", "r²SCAN single point with independent-particle optics, 2 runs (4 atoms, 256 k-points): 4 s (1 k-point for the optics, 14 empty bands) and 38 s (20 empty bands) on 4 vCPUs (AMD EPYC).", "Together these used 4.4 vCPU-minutes."]}}